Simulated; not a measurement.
{"formula": "MnPt2Ag", "space_group": "P4/mmm", "property": "magnetic ground state among collinear orders", "method": {"name": "r²SCAN", "program": "dft", "known_error": "On metals of V to Ni other than oxides and halides in our tests, it told rightly whether a magnet has a net moment or is an antiferromagnet in 82 of 96, made strong magnets' net moments 14% too large on average, and gave moments to 13 of 22 that have no magnetic order. Its competing phases and elements may have used any of our builds. Put on one zero, their energies agreed within 0.13 meV per atom in nine of ten, but about one magnetic run in fifty ended in another state."}, "notes": ["The moments are spins alone, and a site's is that within a sphere whose radius is about 0.4 of its atom's shortest bond.", "The values with spin–orbit coupling rest on a further run, with no atom moved and the spins started along c. All the others leave it out.", "Plain r²SCAN's moments in the antiferromagnetic metals that we tested were about right where the measured ones are large, but 1 to 2 μB too high where those are about 2 μB or less. Plain r²SCAN also gives moments, small or large, to many metals that have no magnetic order."], "caution": "Some of these results are doubtful; see the notes after them.", "structure": {"cell": {"a": 2.823, "c": 7.753}, "sites": [["Mn", "1a", 0, 0, 0], ["Pt", "2h", 0.5, 0.5, 0.2299], ["Ag", "1b", 0, 0, 0.5]], "relaxed_in": "r²SCAN", "starting_structure": "a calculated one from the Alexandria database"}, "values": {"magnetic_order": "antiferromagnetic", "kind_of_order_is_decided_in_this_method": true, "net_moment_μB_per_formula_unit": 0.0, "site_moments_μB": {"Mn": [3.96, -3.96]}, "with_spin_orbit": {"sizes_of_spin_moments_μB": {"Mn": 3.94}}, "without_it_on_the_same_k_points": {"sizes_of_spin_moments_μB": {"Mn": 3.96}}, "list_of_orders": [{"order": "the ground state's order (spins opposed in 3/4 of the Mn–Mn pairs at 2.86 Å and all at 7.63 Å)", "energy_meV_per_magnetic_atom": -140}, {"order": "spins opposed in 3/4 of the Mn–Mn pairs at 2.86 Å and half at 7.63 Å", "energy_meV_per_magnetic_atom": -125}, {"order": "spins opposed in half of the Mn–Mn pairs at 2.86 Å and all at 7.63 Å", "energy_meV_per_magnetic_atom": -113}, {"order": "spins opposed in all of the Mn–Mn pairs at 2.86 Å and none at 7.63 Å", "energy_meV_per_magnetic_atom": -111}, {"order": "parallel spins", "energy_meV_per_magnetic_atom": 0}]}, "ground_state": {"method": "r²SCAN", "program": "dft", "energy_above_hull_meV_per_atom": 41}, "notes_on_the_results": {"notes": ["By their coarse meshes of k-points, the list's energies can be several meV off.", "Spins are opposed in 3/4 of the Mn–Mn pairs at 2.82 Å and in half at 3.99 Å.", "This is the lowest state found from 11 collinear starts. The list's distances and energies, per Mn, are from rougher runs with fewer k-points, on the structure relaxed from parallel spins. With the two compared states relaxed and with the full k-points, this state lies 150 meV per Mn below parallel spins. The list leaves out further states, from −106 up.", "By our own fit to the orders' energies, the Mn–Mn pairs at 2.86 Å favour opposed spins, yet this order has 1/4 of them parallel. So a non-collinear order, which this search leaves out, is likely to be lower.", "In its magnetic order, a distortion shifts atoms by up to 0.03 Å, which is averaged out in the structure that is given."]}}